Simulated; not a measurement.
{"formula": "La5In2Bi2", "space_group": "Cmce", "property": "relaxed structure and formation energy", "method": {"name": "r²SCAN+rVV10", "program": "dft", "known_error": "On compounds with a large volume per atom in our tests, it missed measured formation enthalpies by 0.06 eV per atom and volumes by 1.7% on average. Its competing phases and elements may have used any of our builds. Put on one zero, their energies agreed within 0.13 meV per atom in nine of ten, but about one magnetic run in fifty ended in another state."}, "notes": ["A learned potential took the relaxation's first steps, and DFT finished it. No distortion of lower symmetry was looked for, except any that an order of spins or orbitals brings, so the crystal may be unstable against one.", "The values with spin–orbit coupling rest on a further run, with no atom moved and the spins started along c. All the others leave it out.", "The hull is built from a list of measured and predicted phases of these elements, in the same method. Most of those were relaxed by a learned potential and then loosely by DFT, which in a few left the potential's cell as it was.", "Without spin–orbit coupling, which lowers free atoms of Tl, Pb, Bi and Po, the cohesive energy is too high.", "The states at the Fermi level are averaged over about 0.1 eV.", "A label such as La1 counts that element's sites, in the structure's order.", "The formation energy is relative to double hcp La, fcc In and rhombohedral Bi.", "Our list of phases has no other structure of this formula, so none was compared."], "caution": "Some of these results are doubtful; see the notes after them.", "values": {"formation_energy_eV_per_atom": -0.896, "energy_above_hull_meV_per_atom": 0, "cohesive_energy_eV_per_atom": 4.4, "band_gap_eV": 0.0, "states_at_fermi_level_per_eV_per_atom": 0.7, "unenhanced_sommerfeld_coefficient_mJ_per_K2_per_mol_of_atoms": 1.66, "density_g_per_cm3": 7.24, "volume_Å3_per_atom": 34.19, "magnetic_order": "ferromagnetic", "kind_of_order_is_decided_in_this_method": false, "net_moment_μB_per_formula_unit": 0.99, "formation_energy_with_spin_orbit_eV_per_atom": -0.892, "band_gap_with_spin_orbit_eV": 0.0, "states_at_fermi_level_with_spin_orbit_per_eV_per_atom": 0.72, "dimensions_of_bonding": 3, "is_polar": false, "nearest_neighbours_Å": {"In–In": 2.98, "La–Bi": 3.36}, "neighbours": {"La1": "2 Bi at 3.37 Å, 4 In at 3.43 Å and 8 La (4 at 3.89 and 4 at 3.93 Å)", "La2": "3 Bi (1 at 3.36, 1 at 3.37 and 1 at 3.41 Å), 3 In (1 at 3.38, 1 at 3.41 and 1 at 3.44 Å) and 3 La (1 at 3.89, 1 at 3.93 and 1 at 3.99 Å)", "In": "1 In at 2.98 Å and 8 La at 3.38 to 3.44 Å", "Bi": "7 La (2 at 3.36, 3 at 3.37 and 2 at 3.41 Å)"}, "lowest_mixture_of_other_formulas": [{"formula": "LaIn", "space_group": "I4/mmm", "share_of_atoms": 0.444, "formation_energy_eV_per_atom": -0.664, "structure_is_from": "our own calculations"}, {"formula": "La2Bi", "space_group": "I4/mmm", "share_of_atoms": 0.333, "formation_energy_eV_per_atom": -0.93, "structure_is_from": "the Materials Project"}, {"formula": "LaBi", "space_group": "Fm-3m", "share_of_atoms": 0.222, "formation_energy_eV_per_atom": -1.305, "structure_is_from": "the Materials Project"}], "energy_above_that_mixture_meV_per_atom": -1}, "structure": {"cell": {"a": 16.506, "b": 8.635, "c": 8.637}, "sites": [["La", "4a", 0, 0, 0], ["La", "16g", 0.1367, 0.1744, 0.3299], ["In", "8f", 0, 0.1221, 0.6215], ["Bi", "8d", 0.2042, 0, 0]], "relaxed_in": "r²SCAN+rVV10", "before_relaxation": {"source": "a guess, made by putting other elements into a known structure and scaling its cell", "space_group": "Cmce", "cell": {"a": 16.599, "b": 8.679, "c": 8.653}, "sites": [["La", "4a", 0, 0, 0], ["La", "16g", 0.1377, 0.1735, 0.3315], ["In", "8f", 0, 0.1275, 0.6258], ["Bi", "8d", 0.2036, 0, 0]]}}, "notes_on_the_results": {"notes": ["The magnetic order is undecided, since a rougher run with opposed spins, which are slight within the atomic spheres, ended near or below parallel spins and wasn't followed up. DFT often gives a metal weak moments that the real one lacks, so this one's may not be real."]}, "run_times": {"relaxation_and_ground_state": ["The learned potential PET-MAD, first guess at the structure, which DFT may not use (18 atoms): 13 s on 4 vCPUs (AMD EPYC).", "r²SCAN+rVV10 single point (18 atoms, 16 k-points, spin-polarised): 65 s on 4 vCPUs (Intel Xeon).", "r²SCAN+rVV10 single point, 8 runs: from 14 s (18 atoms, 72 k-points, light settings) to 56 s (18 atoms, 72 k-points, spin-polarised, light settings) on 16 vCPUs, summing to 4.3 min.", "r²SCAN+rVV10 relaxation, 2 runs (18 atoms, 72 k-points, 5 steps): 14 s and 36 s (spin-polarised) on 16 vCPUs (AMD EPYC).", "r²SCAN+rVV10 single point with band energies (18 atoms, 144 k-points, bands at 82 k-points, spin-polarised): 2.2 min on 16 vCPUs (Intel Xeon).", "r²SCAN+rVV10 single point with density of states (18 atoms, 36 k-points, 288-point k-mesh for the density of states, spin-polarised): 29 s on 16 vCPUs (AMD EPYC).", "r²SCAN+rVV10+SOC single point with density of states (18 atoms, 36 k-points, 288-point k-mesh for the density of states): 4.9 min on 16 vCPUs (Intel Xeon).", "Together these used 3.5 vCPU-hours."]}}